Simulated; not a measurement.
{"formula": "Cd4Te3Se", "space_group": "Pmm2", "property": "quasiparticle band gap", "method": {"name": "G₀W₀ from r²SCAN, without phonons or spin–orbit coupling, but for the values that name the coupling", "program": "dft", "known_error": "In our tests on 16 semiconductors with heavy atoms, none an oxide, G₀W₀ from r²SCAN missed the measured band gap by 0.2 eV on average without spin–orbit coupling, and by 0.13 with it."}, "notes": ["For the gap with spin–orbit coupling, each band edge is moved as the coupling moves it in r²SCAN.", "The DFT code gives the quasiparticle levels, and our own scripts extrapolate them in plane waves and k-points and interpolate them onto a denser mesh of k-points."], "values": {"band_gap_eV": 1.6, "gap_type": "direct", "valence_top_at": "Γ", "conduction_bottom_at": "Γ", "least_direct_gap_eV": 1.6, "numerical_error_eV": 0.06, "quasiparticle_weight_at_valence_top": 0.77, "quasiparticle_weight_at_conduction_bottom": 0.8, "gap_between_the_same_states_in_r²SCAN_eV": 1.03, "gap_between_the_same_states_with_bare_exchange_eV": 6.2, "band_gap_with_spin_orbit_eV": 1.39, "least_direct_gap_with_spin_orbit_eV": 1.39}, "structure": {"cell": {"a": 4.538, "b": 9.084, "c": 6.394}, "sites": [["Cd", "1a", 0, 0, 0], ["Cd", "1b", 0, 0.5, 0.0353], ["Cd", "2h", 0.5, 0.2618, 0.5], ["Te", "1c", 0.5, 0, 0.2603], ["Te", "2g", 0, 0.2581, 0.7595], ["Se", "1d", 0.5, 0.5, 0.2581]], "relaxed_in": "r²SCAN+rVV10", "starting_structure": "a calculated one from the Materials Project"}, "ground_state": {"method": "r²SCAN+rVV10", "program": "dft", "energy_above_hull_meV_per_atom": 8, "band_gap_eV": 0.98, "band_gap_with_spin_orbit_eV": 0.77, "magnetic_order": "none"}, "notes_on_the_results": {"notes": ["G₀W₀ starts from r²SCAN without rVV10, whose gap on this structure is 1.03 eV.", "On 64 k-points, with the screening and the empty bands cut off at 100 eV, G₀W₀'s gap is an unconverged 1.50 eV. Extrapolating the mesh, from 24 and 64 points, changes that by +0.04 eV. Extrapolating the basis, by runs with harder PAW files and cutoffs of up to 260 eV on a coarser mesh, and by a remainder that is fitted to higher cutoffs in small cells, changes it by +0.06 eV. The numerical error is about ±0.06 eV, mostly from the basis."]}, "run_times": {"this_property": ["G₀W₀@r²SCAN quasiparticle energies with their ground state, 2 runs (8 atoms): 32 s (2 k-points, 2,581 bands, 260 eV screening cutoff) and 56 s (24 k-points, 671 bands, 100 eV screening cutoff) on 16 vCPUs.", "G₀W₀@r²SCAN quasiparticle energies with their ground state (8 atoms, 64 k-points, 671 bands, 100 eV screening cutoff): 36 s on 60 vCPUs (AMD EPYC).", "G₀W₀@r²SCAN quasiparticle energies with their ground state, 3 runs (8 atoms, 2 k-points): from 14 s (671 bands, 100 eV screening cutoff) to 32 s (1,341 bands, 165 eV screening cutoff) on 4 vCPUs (AMD EPYC), summing to 64 s.", "r²SCAN+rVV10 single point with band energies (8 atoms, 96 k-points, bands at 20 k-points): 33 s on 4 vCPUs (Intel Xeon Platinum 8259CL).", "r²SCAN single point, 2 runs (8 atoms): 12 s (36 k-points) and 19 s (140 k-points) on 4 vCPUs.", "r²SCAN single point with band energies, 2 runs (8 atoms, 36 k-points): 8 s (bands at 4 k-points) and 22 s (bands at 78 k-points) on 4 vCPUs (AMD EPYC 9R45).", "r²SCAN+SOC single point with band energies (8 atoms, 36 k-points, with a search for the band edges over many further k-points): 13 s on 16 vCPUs (AMD EPYC).", "Together these used 73 vCPU-minutes."]}}